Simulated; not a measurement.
{"formula": "Sr2ScGaO5", "space_group": "Cmc2_1", "property": "orbital make-up of the electronic states", "method": {"name": "r²SCAN, with Löwdin's projections of the states", "program": "our DFT code", "known_error": "In our tests on 61 crystals, our DFT code and VASP agreed within 0.05 eV on a centre and 1 point on a share nine times in ten, but another choice of orbitals often changes a share by 10 to 60% of itself, and typically moves a centre by 0.1 eV, or by 0.3 for an early metal's d and 0.7 for a metal's p."}, "notes": ["Our DFT code projects the states on free atoms' orbitals, made orthogonal by Löwdin's method, and our own script averages over energy, so counts and shares are approximate.", "A shell's centre is the mean energy of the middle 80% of its filled states, over all its element's atoms, and its marks are the means around their 10% and 90% points. Its count includes its share of the bonds, so a formally empty shell has one too.", "What a shell has below the lowest energy that is counted, as in the 2s bands of N, O and F, is left out, so its count can be short.", "Energies are from the valence-band top, and states are counted down to −12 eV, or −17 for Ga 4s. A shell may have gaps between its marks, so its centre is a mean and needn't be a level. Weight in a distant band can pull a mark far out, and the centre too.", "The shares of the highest filled and the lowest empty state are means over any states that are degenerate with them. Those within 0.3 eV can differ, since a flatter band nearby can outweigh that state.", "The empty d shell of Sr is projected on for the shares, and not for the counts.", "The d shells of Sr and Sc are wide enough to take in part of the neighbours' states, so their weight in the filled states can be too high.", "The remaining notes are on the crystal's structure and ground state.", "The gap in r²SCAN is typically 20 to 30% too narrow, by our tests."], "caution": "Some of these results are doubtful; see the notes after them.", "structure": {"cell": {"a": 3.283, "b": 14.19, "c": 10.525}, "sites": [["Sr", "4a", 0, 0.1068, 0], ["Sr", "4a", 0, 0.1369, 0.364], ["Sc", "4a", 0, 0.2146, 0.6515], ["Ga", "4a", 0, 0.4498, 0.2341], ["O", "4a", 0, 0.0479, 0.6465], ["O", "4a", 0, 0.2863, 0.0243], ["O", "4a", 0, 0.3194, 0.2836], ["O", "4a", 0, 0.3522, 0.6749], ["O", "4a", 0, 0.496, 0.8897]], "relaxed_in": "r²SCAN", "starting_structure": "a calculated one from the Alexandria database"}, "values": {"filled_shells": {"Sc 3d": {"electrons_per_atom": 1.3, "centre_eV": -1.75, "lower_mark_eV": -3.3, "upper_mark_eV": -0.7}, "Ga 4s": {"electrons_per_atom": 0.5, "centre_eV": -5.28, "lower_mark_eV": -7.0, "upper_mark_eV": -4.0}, "Ga 4p": {"electrons_per_atom": 0.8, "centre_eV": -3.1, "lower_mark_eV": -4.1, "upper_mark_eV": -1.7}, "O 2p": {"electrons_per_atom": 5.1, "centre_eV": -1.48, "lower_mark_eV": -3.5, "upper_mark_eV": -0.4}}, "shares_within_0.3_eV_of_the_valence_band_top_percent": {"O 2p": 93, "Sr 4d": 3, "Sc 3d": 1, "the rest": 2}, "shares_within_0.3_eV_of_the_conduction_band_bottom_percent": {"Ga 4s": 28, "O 2p": 10, "Ga 4p": 8, "Sr 4d": 5, "Sc 3d": 3, "the rest": 46}, "shares_of_the_highest_filled_state_percent": {"O 2p": 96, "Sr 4d": 1, "Sc 3d": 1, "the rest": 2}, "shares_of_the_lowest_empty_state_percent": {"Ga 4s": 28, "Ga 4p": 8, "O 2p": 7, "Sr 4d": 5, "Sc 3d": 2, "the rest": 50}}, "ground_state": {"method": "r²SCAN", "program": "our DFT code", "energy_above_hull_meV_per_atom": 64, "magnetic_order": "none"}, "notes_on_the_results": {"notes": ["The rest of the states lies in shells that aren't named, such as most elements' outer s, or in no orbital, as between the atoms. At the conduction-band bottom it is so large that the named shells are a poor description. Most metals' empty p shells aren't projected on, so their neighbours' counts and shares take in part of that weight.", "The remaining notes are on the crystal's structure and ground state.", "The crystal lies 64 meV per atom above another structure of this formula, one from the Materials Project in space group Ima2."]}, "run_times": {"this_property": ["Our DFT code, r²SCAN single point with density of states, 2 runs (18 atoms, 192 k-points, 1,734-point k-mesh for the density of states): 88 s to 2.8 min each on 16 vCPUs (AMD EPYC).", "Of these, the runs added for the analysis of the shells (methods run: r²SCAN) used 45 vCPU-minutes.", "Of these, the runs added for the analysis of the band edges (methods run: r²SCAN) used 23 vCPU-minutes.", "A calculation may also rest on runs that weren't added for it."]}}